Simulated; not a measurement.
{"formula": "Y4IrIn", "space_group": "F-43m", "property": "pair of antisites", "of": {"defect": "In and Ir on each other's sites", "charge": 0}, "method": {"name": "r²SCAN supercell, relaxed in a fixed cell", "program": "dft", "known_error": "It wasn't checked against measurement; in our tests larger cells changed it by up to 0.52 eV, and may change it by more where the two atoms aren't neighbours or leave their sites."}, "notes": ["Two nearby atoms of unlike elements, from among In, Ir and Y, were exchanged in a ferromagnetic supercell of 48 atoms that repeats every 9.7 Å, and all atoms were relaxed in the fixed cell.", "An element's sites are numbered in the order in which the structure lists them.", "The values leave out spin–orbit coupling."], "caution": "Some of these results are doubtful; see the notes after them.", "structure": {"cell": {"a": 13.688}, "sites": [["Y", "16e", 0.0987, 0.0987, 0.0987], ["Y", "24f", 0.3093, 0, 0], ["Y", "24g", 0.5581, 0.25, 0.25], ["Ir", "16e", 0.8907, 0.8907, 0.8907], ["In", "16e", 0.333, 0.333, 0.333]], "relaxed_in": "r²SCAN", "starting_structure": "a calculated one from the Materials Project"}, "values": {"energy_to_exchange_two_nearby_atoms_eV": 1.41}, "ground_state": {"method": "r²SCAN", "program": "dft", "energy_above_hull_meV_per_atom": 7, "magnetic_order": "ferromagnetic", "kind_of_order_is_decided_in_this_method": false}, "notes_on_the_results": {"notes": ["The cheapest pair that stays exchanged is In–Ir (4.93 Å), whose exchange takes 1.41 eV.", "The mean distance to the atoms that were nearest to each site goes from 3.35 to 3.28 Å with Ir on In's site (9 Y and 3 In, which end at 2.80 to 3.65 Å) and from 2.83 to 3.05 Å with In on Ir's site (6 Y). Those atoms are each site's nearest before the swap, and needn't be so afterwards. The only distance that shortens by 0.4 Å or more, to under 3.6 Å, is Ir–Y, from 3.25 to 2.80 Å.", "It changes the crystal's net moment by −1.31 μB. The supercell loses most of its net moment, so a lone defect's effect on the moment may be very different.", "A learned potential (PET-OMat) gave DFT its first guesses, and found no other low minimum by pushing the atoms around this pair, leaving aside any in which it goes back. Also relaxed: In–Y2 (3.25 Å), 0.05 eV higher; In–Y3 (3.47 Å), 0.66 eV higher; In–Y1 (3.47 Å), 0.92 eV higher; Ir–Y3 (5.31 Å), 4.44 eV higher; another Ir–Y3 (5.31 Å), 4.44 eV higher. Part of that comparison is only on the relaxation's coarser k-points. Ir–Y3 (2.81 Å) doesn't count, since on relaxing one of the two atoms goes back to its own site. Further pairs were relaxed only with that potential, which puts Ir–Y1 (2.85 Å) and Ir–Y2 (3.46 Å) higher, though it can misrank them.", "The remaining notes are on the crystal's structure and ground state.", "DFT often gives a metal weak moments that the real one lacks, so this one's may not be real.", "The moments vanish in a run with spin–orbit coupling, so the magnetic order that is given may exist only without it."]}, "run_times": {"this_property": ["The learned potential PET-OMat, relaxations of a supercell with an antisite pair, 2 runs (48 atoms): 34 s (2 defect positions) and 39 s (7 defect positions) on 16 vCPUs (AMD EPYC).", "r²SCAN relaxation in a fixed cell, 8 runs (48 atoms, 16 k-points, spin-polarised): from 3.3 min (4 steps) to 15 min (6 steps) on 16 vCPUs (AMD EPYC), summing to 61 min.", "r²SCAN single point, 14 runs: from 54 s (24 atoms, 6×6×6 k-mesh, spin-polarised) to 29 min (48 atoms, 108 k-points, spin-polarised) on 16 vCPUs (AMD EPYC), summing to 82 min.", "r²SCAN single point (24 atoms, 32 k-points, spin-polarised): 79 s on 4 vCPUs (AMD EPYC).", "Together these used 39 vCPU-hours.", "Its runs, timed or not, include those on the perfect crystal."]}}